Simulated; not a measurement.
{"material": "Cu₁₀Sn₃ with Ni on 8 of 20 Cu sites and Zn on 2 of 6 Sn sites", "family": "alloyed compounds of solder joints and wire bonds", "design": {"compound": "Cu10Sn3", "pad_additive": "Ni", "pad_percent": 40, "solder_additive": "Zn", "solder_percent": 30}, "formula": "Cu6Ni4Sn2Zn", "started_from": "a measured structure of the plain compound (Brandon et al., Acta Crystallographica B 31, 774, 1975; Crystallography Open Database 2106488)", "space_group_of_that_start": "P6_3", "method": "r²SCAN, at 0 K, with the cell and atoms relaxed and without spin–orbit coupling", "check_against_measurements": {"summary": "For plain compounds the change of volume passed its check against diffraction, where differences between two missed by 1.6 percentage points (root mean square, 106 crystals), or 2.1 for those of Fe and Co (19). So did an additive's effect on it in alloys without Fe or Co, missing by 0.8 in 10 series. The heat was compared with calorimetry on 52 crystals, and on 11 additions, whose effects it missed by 3.7 kJ for each mole of atoms, against a bar of 2.5, and the energy above rivals is unchecked.", "properties": {"change of volume": {"bar": "missed, with an error in an additive's effect of 1.01 percentage points in alloys with Fe or Co, the only ones that missed, against a bar of 1 and 1.7 for predicting no change", "least_change_taken_as_resolved": "2.2 percentage points"}, "heat of reaction": {"bar": "missed, with an error in a change of 11 kJ for each mole of atoms, against a bar of 8 and 27 for predicting no change", "least_change_taken_as_resolved": "11.1 kJ/mol of atoms"}}}, "warnings": "The compound is in the lowest of the ordered structures that were tried, which isn't always the one that is known, and it may form only when hot or under pressure. Most measured compounds of Cu, Ni, Fe and Co give out more heat than is calculated, so a positive heat needn't mean that one doesn't form. The rivals are the elements and a list of binary compounds, calculated in the same way, with no solid solutions or ternary compounds. Phonons aren't tested.", "volume_change_on_forming_from_the_solid_elements_percent": -7.96, "heat_of_formation_kJ_per_mole_of_atoms": -5.75, "energy_above_its_rivals_kJ_per_mole_of_atoms": 7.88, "rivals_lowest_mixture_by_shares_of_the_atoms": {"Cu": 0.462, "Ni3Sn2": 0.385, "NiZn": 0.154}, "largest_move_of_an_atom_on_relaxing_angstrom": 1.13, "largest_strain_of_the_cells_shape_percent": 2.1, "passes_the_test_of_stability": false, "test_of_stability": "On relaxing, no atom moves by over 0.6 Å and the cell's shape strains by at most 12%. The crystal also lies at most 5 kJ for each mole of atoms above its rivals, or, if the compound without additives already lies above its own rivals, at most 5 kJ more than that.", "volume_cubic_angstrom_per_atom": 12.763, "density_g_per_cm3": 9.196, "structure_before_relaxing": {"cell_angstrom": [[7.0992, 0.0, 0.0], [-3.5496, 6.1481, 0.0], [0.0, 0.0, 7.6163]], "symbols": ["Cu", "Cu", "Cu", "Cu", "Cu", "Cu", "Cu", "Ni", "Ni", "Cu", "Ni", "Cu", "Ni", "Cu", "Cu", "Ni", "Cu", "Ni", "Ni", "Ni", "Sn", "Zn", "Sn", "Zn", "Sn", "Sn"], "fractional_positions": [[0.0, 0.0, 0.0], [0.0, 0.0, 0.5], [0.33333, 0.66667, 0.0677], [0.66667, 0.33333, 0.5677], [0.33333, 0.66667, 0.404], [0.66667, 0.33333, 0.904], [0.33333, 0.66667, 0.7327], [0.66667, 0.33333, 0.2327], [0.0179, 0.3528, 0.5622], [0.6651, 0.0179, 0.0622], [0.6472, 0.6651, 0.5622], [0.9821, 0.6472, 0.0622], [0.3349, 0.9821, 0.5622], [0.3528, 0.3349, 0.0622], [0.035, 0.3574, 0.8946], [0.6776, 0.035, 0.3946], [0.6426, 0.6776, 0.8946], [0.965, 0.6426, 0.3946], [0.3224, 0.965, 0.8946], [0.3574, 0.3224, 0.3946], [0.02, 0.32, 0.2277], [0.7, 0.02, 0.7277], [0.68, 0.7, 0.2277], [0.98, 0.68, 0.7277], [0.3, 0.98, 0.2277], [0.32, 0.3, 0.7277]]}, "structure_after_relaxing": {"cell_angstrom": [[7.158, 0.0147, -0.1044], [-3.5658, 6.0686, 0.0847], [-0.1123, 0.0395, 7.6318]], "symbols": ["Cu", "Cu", "Cu", "Cu", "Cu", "Cu", "Cu", "Ni", "Ni", "Cu", "Ni", "Cu", "Ni", "Cu", "Cu", "Ni", "Cu", "Ni", "Ni", "Ni", "Sn", "Zn", "Sn", "Zn", "Sn", "Sn"], "fractional_positions": [[-0.01626, -0.01268, -0.1478], [-0.00083, -0.0031, 0.5029], [0.33495, 0.66553, 0.09483], [0.67066, 0.33676, 0.52622], [0.33662, 0.66326, 0.45359], [0.67654, 0.33732, 0.86647], [0.33492, 0.67706, 0.77234], [0.66746, 0.33686, 0.19321], [0.0104, 0.34532, 0.59105], [0.68249, 0.01926, 0.04574], [0.66085, 0.68046, 0.60179], [0.98242, 0.67015, 0.04597], [0.32978, 0.97457, 0.58308], [0.3221, 0.30659, 0.05223], [0.01918, 0.35317, 0.91335], [0.66504, 0.01688, 0.39483], [0.64308, 0.663, 0.92482], [0.98998, 0.6482, 0.39504], [0.33171, 0.98365, 0.91326], [0.35427, 0.33548, 0.38048], [0.00964, 0.31616, 0.25619], [0.6792, 0.02243, 0.71573], [0.69018, 0.70078, 0.26467], [0.98785, 0.669, 0.71521], [0.30514, 0.98338, 0.24915], [0.33263, 0.3105, 0.71138]]}, "additives_sites": "One ordered arrangement, the lowest that the learned potential PET-MAD found on relaxing candidates. It also gave the starting volume.", "run_times": ["search of arrangements with the learned potential PET-MAD (26 atoms): 218 s on 16 vCPUs (AMD EPYC).", "r²SCAN relaxation of the cell (26 atoms): 5,385 s on 16 vCPUs (Intel Xeon).", "r²SCAN relaxation of the cell (26 atoms): 1,414 s on 60 vCPUs (AMD EPYC).", "r²SCAN bands in the DFT code (26 atoms): 199 s on 60 vCPUs (AMD EPYC)."]}